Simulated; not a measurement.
{"formula": "ZnN4H8Te", "space_group": "P2_1", "property": "electric field gradients and quadrupole couplings", "method": {"name": "r²SCAN+rVV10", "program": "dft", "known_error": "In our tests on 74 crystals, 83 quadrupole couplings of various elements lay typically 10% from the measured ones, and within 25% four times in five, though small ones can be far off."}, "notes": ["The gradients are for atoms at rest. Vzz is the tensor's principal value of largest size. A coupling is the size of eQVzz/h, for the isotope's tabulated quadrupole moment Q (Stone, IAEA, INDC(NDS)-0833, 2021). A site's number counts its element's sites in the structure's order.", "Spin–orbit coupling is left out, which can move the gradients at and beside Te. In our tests it moved some heavy elements' by next to nothing, and Bi's in Bi₂Se₃ by over half.", "Our tests had no ²H, and no ¹⁴N in a molecule. Where water or a CH₃, NH₃ or NH₄ group turns, a measured coupling is an average, and can be far smaller.", "The remaining notes are on the crystal's structure and ground state.", "The gap in r²SCAN+rVV10 is typically 20 to 30% too narrow, by our tests."], "caution": "Some of these results are doubtful; see the notes after them.", "values": {"sites": {"Zn1": {"Vzz_1e21_V_per_m2": 1.74, "asymmetry": 0.62, "isotope": "67Zn", "quadrupole_coupling_size_MHz": 5.13, "highest_NQR_line_MHz": 1.45}, "Zn2": {"Vzz_1e21_V_per_m2": -1.71, "asymmetry": 0.58, "isotope": "67Zn", "quadrupole_coupling_size_MHz": 5.06, "highest_NQR_line_MHz": 1.43}, "N1": {"Vzz_1e21_V_per_m2": -10.9, "asymmetry": 0.78, "Vzz_axis": "at 62° to the line to its nearest atom, an H", "isotope": "14N", "quadrupole_coupling_size_MHz": 5.4, "highest_NQR_line_MHz": 5.1}, "N2": {"Vzz_1e21_V_per_m2": 8.46, "asymmetry": 0.84, "Vzz_axis": "towards a neighbouring N", "isotope": "14N", "quadrupole_coupling_size_MHz": 4.18, "highest_NQR_line_MHz": 4.02}, "N3": {"Vzz_1e21_V_per_m2": -8.15, "asymmetry": 1.0, "isotope": "14N", "quadrupole_coupling_size_MHz": 4.03, "highest_NQR_line_MHz": 4.03}, "N4": {"Vzz_1e21_V_per_m2": -10.8, "asymmetry": 0.77, "Vzz_axis": "at 64° to the line to its nearest atom, an H", "isotope": "14N", "quadrupole_coupling_size_MHz": 5.35, "highest_NQR_line_MHz": 5.04}, "N5": {"Vzz_1e21_V_per_m2": 8.37, "asymmetry": 0.94, "Vzz_axis": "towards a neighbouring N", "isotope": "14N", "quadrupole_coupling_size_MHz": 4.14, "highest_NQR_line_MHz": 4.08}, "N6": {"Vzz_1e21_V_per_m2": -11.1, "asymmetry": 0.77, "Vzz_axis": "at 64° to the line to its nearest atom, an H", "isotope": "14N", "quadrupole_coupling_size_MHz": 5.47, "highest_NQR_line_MHz": 5.16}, "N7": {"Vzz_1e21_V_per_m2": -8.31, "asymmetry": 0.88, "Vzz_axis": "at 62° to the line to its nearest atom, an H", "isotope": "14N", "quadrupole_coupling_size_MHz": 4.11, "highest_NQR_line_MHz": 3.99}, "N8": {"Vzz_1e21_V_per_m2": -10.5, "asymmetry": 0.85, "Vzz_axis": "at 63° to the line to its nearest atom, an H", "isotope": "14N", "quadrupole_coupling_size_MHz": 5.17, "highest_NQR_line_MHz": 4.97}, "H1": {"Vzz_1e21_V_per_m2": 2.65, "asymmetry": 0.16, "isotope": "2H", "quadrupole_coupling_size_MHz": 0.183, "highest_NQR_line_MHz": 0.145}, "H2": {"Vzz_1e21_V_per_m2": 2.75, "asymmetry": 0.16, "isotope": "2H", "quadrupole_coupling_size_MHz": 0.19, "highest_NQR_line_MHz": 0.15}, "H3": {"Vzz_1e21_V_per_m2": 3.4, "asymmetry": 0.18, "isotope": "2H", "quadrupole_coupling_size_MHz": 0.235, "highest_NQR_line_MHz": 0.187}, "H4": {"Vzz_1e21_V_per_m2": 3.26, "asymmetry": 0.16, "isotope": "2H", "quadrupole_coupling_size_MHz": 0.225, "highest_NQR_line_MHz": 0.178}, "H5": {"Vzz_1e21_V_per_m2": 3.29, "asymmetry": 0.13, "isotope": "2H", "quadrupole_coupling_size_MHz": 0.227, "highest_NQR_line_MHz": 0.178}, "H6": {"Vzz_1e21_V_per_m2": 3.0, "asymmetry": 0.13, "isotope": "2H", "quadrupole_coupling_size_MHz": 0.207, "highest_NQR_line_MHz": 0.162}, "H7": {"Vzz_1e21_V_per_m2": 2.57, "asymmetry": 0.15, "isotope": "2H", "quadrupole_coupling_size_MHz": 0.178, "highest_NQR_line_MHz": 0.14}, "H8": {"Vzz_1e21_V_per_m2": 3.39, "asymmetry": 0.15, "isotope": "2H", "quadrupole_coupling_size_MHz": 0.234, "highest_NQR_line_MHz": 0.184}, "H9": {"Vzz_1e21_V_per_m2": 3.38, "asymmetry": 0.14, "isotope": "2H", "quadrupole_coupling_size_MHz": 0.233, "highest_NQR_line_MHz": 0.183}, "H10": {"Vzz_1e21_V_per_m2": 3.21, "asymmetry": 0.17, "isotope": "2H", "quadrupole_coupling_size_MHz": 0.222, "highest_NQR_line_MHz": 0.176}, "H11": {"Vzz_1e21_V_per_m2": 3.24, "asymmetry": 0.12, "isotope": "2H", "quadrupole_coupling_size_MHz": 0.224, "highest_NQR_line_MHz": 0.175}, "H12": {"Vzz_1e21_V_per_m2": 3.13, "asymmetry": 0.13, "isotope": "2H", "quadrupole_coupling_size_MHz": 0.216, "highest_NQR_line_MHz": 0.169}, "H13": {"Vzz_1e21_V_per_m2": 3.11, "asymmetry": 0.16, "isotope": "2H", "quadrupole_coupling_size_MHz": 0.215, "highest_NQR_line_MHz": 0.17}, "H14": {"Vzz_1e21_V_per_m2": 3.27, "asymmetry": 0.13, "isotope": "2H", "quadrupole_coupling_size_MHz": 0.226, "highest_NQR_line_MHz": 0.176}, "H15": {"Vzz_1e21_V_per_m2": 3.39, "asymmetry": 0.17, "isotope": "2H", "quadrupole_coupling_size_MHz": 0.234, "highest_NQR_line_MHz": 0.186}, "H16": {"Vzz_1e21_V_per_m2": 3.31, "asymmetry": 0.17, "isotope": "2H", "quadrupole_coupling_size_MHz": 0.228, "highest_NQR_line_MHz": 0.181}, "Te1": {"Vzz_1e21_V_per_m2": -21.5, "asymmetry": 0.4}, "Te2": {"Vzz_1e21_V_per_m2": -23.2, "asymmetry": 0.65}}}, "structure": {"cell": {"a": 7.144, "b": 11.327, "c": 7.298, "beta": 101.58}, "sites": [["Zn", "2a", 0.063, 0, 0.1004], ["Zn", "2a", 0.4079, 0.4274, 0.6722], ["N", "2a", 0.1104, 0.5709, 0.4259], ["N", "2a", 0.1547, 0.1731, 0.075], ["N", "2a", 0.1618, 0.9413, 0.8679], ["N", "2a", 0.1688, 0.815, 0.8536], ["N", "2a", 0.2438, 0.2834, 0.5627], ["N", "2a", 0.2878, 0.1816, 0.6839], ["N", "2a", 0.3134, 0.5519, 0.4639], ["N", "2a", 0.3301, 0.211, 0.1972], ["H", "2a", 0.0481, 0.2274, 0.1036], ["H", "2a", 0.0691, 0.9731, 0.7516], ["H", "2a", 0.0694, 0.5701, 0.5521], ["H", "2a", 0.0853, 0.6541, 0.3714], ["H", "2a", 0.1022, 0.3022, 0.5527], ["H", "2a", 0.1652, 0.1873, 0.9382], ["H", "2a", 0.268, 0.2628, 0.431], ["H", "2a", 0.2369, 0.7935, 0.7478], ["H", "2a", 0.2503, 0.7845, 0.9755], ["H", "2a", 0.2774, 0.1073, 0.6023], ["H", "2a", 0.294, 0.9767, 0.8685], ["H", "2a", 0.3474, 0.5243, 0.3408], ["H", "2a", 0.3677, 0.2902, 0.146], ["H", "2a", 0.3835, 0.6304, 0.4963], ["H", "2a", 0.4281, 0.1883, 0.7482], ["H", "2a", 0.433, 0.1518, 0.1796], ["Te", "2a", 0.2525, 0.8809, 0.3772], ["Te", "2a", 0.3103, 0.5063, 0.9701]], "relaxed_in": "r²SCAN+rVV10", "starting_structure": "a measured one from the Crystallography Open Database"}, "ground_state": {"method": "r²SCAN+rVV10", "program": "dft", "energy_above_hull_meV_per_atom": 157, "magnetic_order": "none"}, "notes_on_the_results": {"notes": ["By Löwdin's projections, N1's p orbital along the axis of Vzz holds 1.74 electrons, and the two across it 1.17 each on average; N4's p orbital along the axis of Vzz holds 1.74 electrons, and the two across it 1.17 each on average; N6's p orbital along the axis of Vzz holds 1.76 electrons, and the two across it 1.17 each on average. These counts move charge from anions to cations, so they compare only between sites with like neighbours, and to about 0.03 electron. In our tests such counts followed large changes of a gradient, but not always those of about 10%.", "Where the asymmetry is near 1, Vzz's sign and axis say little.", "The remaining notes are on the crystal's structure and ground state.", "Learned potentials relaxed some other structures of this formula and put them higher, and DFT didn't calculate them, so one may still be lower."]}, "run_times": {"this_property": ["r²SCAN+rVV10 single point with electric field gradients (56 atoms, 72 k-points): 36 s on 16 vCPUs (AMD EPYC).", "r²SCAN+rVV10 single point (56 atoms, 72 k-points): 48 s on 16 vCPUs (AMD EPYC).", "Together these used 22 vCPU-minutes."]}}